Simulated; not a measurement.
{"formula": "GeSi", "crystal": "ordered SiGe", "space_group": "F-43m", "property": "how much a point defect lowers the lattice thermal conductivity", "of": {"defect": "Pt between the atoms", "charge": 0, "unpaired_electrons": 0, "masses_amu": {"Pt": 195.1}, "1e20_per_cm3_as_percent_of_the_atoms": 0.21}, "series": ["Defects between the atoms in ordered SiGe, at a charge of 0, as scatterers of heat", "Pt between the atoms in ordered SiGe, at each charge, as a scatterer of heat", "Pt between the atoms in different crystals, at a charge of 0, as a scatterer of heat"], "method": {"programs": "VASP 6.6.1 for the forces, phono3py 4.13 for three-phonon scattering and the Boltzmann equation, FourPhonon 1.3 for four-phonon scattering, and our own scripts for the sum over the three lowest branches, isotope scattering (by Tamura's formula), relaxations, force constants and T-matrix", "steps": ["The defect's spin and starting structure were taken from a separate search of ours in VASP, among several structures. By that search's energies in r²SCAN, set against HSE06's band edges, this is its stable charge for Fermi levels from 0 to 1.09 eV above the valence-band top, in a gap of 1.09 eV.", "It was relaxed in r²SCAN in supercells of 64 and 216 sites, and from r²SCAN's structure in HSE06 and in PBEsol in 64, each at that method's own lattice constants. Since one k-point can distort a defect in the small supercell, r²SCAN relaxed it there with 4 symmetric ones, and the force that one alone then leaves was taken out of the other two methods' relaxations. Its distances and stretching constants are given for the large supercell in r²SCAN, and for the small one in the other two.", "In each of those, force constants were calculated for the guest and its first neighbours, and for any far-moved or spin-bearing atoms and their neighbours, by moves of ±0.02 Å, with symmetry used for equivalent atoms. In r²SCAN's small supercell that was done for the nearest 15 atoms, out to about the second neighbours, and every method takes the outer ones' part from there. HSE06 and PBEsol take the change from the small supercell to the large one from r²SCAN. Further out, to about 11 Å, the change in the force constants comes from the defect's strain and the pure crystal's third-order constants.", "Each phonon's rate of scattering is the T-matrix's, which holds to all orders for one defect in an endless crystal (after Mingo and others, 2010). It's averaged over the defect's orientations, multiplied by the concentration, and added to the phonon's other rates. A rate that is given for a frequency is a weighted mean over the phonons within about 12% of it, each scaled to it as the fourth power (or within about 20% and as the square, for the pure crystal's). So near a sharp resonance it can be far from the rate at that very frequency. Mass and bonds interfere, so their separate parts don't add up to the whole. A resonance here is a frequency at which one scattering channel's phase shift rises through an odd multiple of π/2, where that channel scatters as strongly as it can. It may be sharp or very broad, and is counted only if the shift goes on by at least 0.1π before it falls back. The shifts are found with the crystal's spectrum smoothed over about 0.2% of its highest frequency, so a resonance that needs a sharper feature of that spectrum, such as a flat band's edge, isn't counted. In 200 tests on coarser grids of frequencies and wavevectors, 96% gave the same result within 3%. In the others the lowest resonance moved by up to 60%, or was found on only one grid.", "The pure crystal was relaxed in each method, at 0 K and with no thermal expansion. HSE06's was relaxed in r²SCAN with the hybrid's change in the forces and stress added, as found in a supercell of 64 atoms.", "Its harmonic force constants come from moving each atom by ±0.02 Å, in r²SCAN in a supercell of 216 atoms. HSE06's and PBEsol's are those, plus the method's own difference from r²SCAN in 64 atoms. Each supercell has one k-point, away from Γ, and a cutoff of 420 eV. The host's Ge has its d shell in the PAW core. The dipoles' long-range part has VASP's Born charges in PBEsol, and the electronic permittivity in r²SCAN from our DFT code.", "Its third- and fourth-order constants were fitted to the forces in small, randomly shaken supercells, in r²SCAN and in PBEsol. HSE06 has no fit of its own. It takes r²SCAN's, with the third order multiplied by 1.01, the ratio of the two methods' cubic forces in one shaken supercell.", "The conductivity is the lattice's alone, with three-phonon, four-phonon and natural isotope scattering, and is a mean over directions unless one is named. Relaxation times were summed over a mesh of 29,791 wavevectors, except in the three lowest branches, which our own script summed over 6,000 distinct ones that crowd towards Γ. There the three- and four-phonon rates are interpolated, with the three-phonon ones near Γ calculated on meshes two and four times as fine. For longer waves than were calculated, both are taken to fall as the square of the frequency. What the full solution of the Boltzmann equation adds to the relaxation times' result was taken from a mesh of 9,261 wavevectors, and the tunnelling between branches was added."], "known_error": "This method missed our pass mark against measurements at 300 K. For 11 impurities that give few free carriers, r²SCAN's added thermal resistivity is typically off by a factor of 1.6, either way, where the mark was 1.5. The worst three are off by 2.5 to 3, and the conductivity itself typically by 22%. Of 21 pairs of their samples that differ clearly, 15 are in the right order. A twelfth impurity gave no result. No interstitial is in that check. The change in the force constants is cut off beyond the nearest atoms, in every method alike. Against r²SCAN's own forces for a frozen sound wave, on ten dopants, that put the bonds' part of the scattering off by about 10% in the middle of the acoustic band, and by a typical factor of 1.5 (2.7 at worst) at the lowest frequencies tested, either way. Against published calculations of 12 defects, r²SCAN's added resistivity is within 40% for nine. For three shallow dopants it's about two to four times smaller than theirs, which we haven't explained."}, "results": {"r²SCAN": {"mean_conductivity_at_300_K_W_per_m_K": {"pure": 128, "1e17 per cm³": 125, "1e18 per cm³": 111, "1e19 per cm³": 74.1, "1e20 per cm³": 30.1, "1e21 per cm³": 10.9}, "defects_per_cm3_that_lower_it_by": {"a tenth": 6.6e+17, "half": 1.6e+19}, "with_1e20_defects_per_cm3": {"fall_at_300_K_percent": 76, "added_thermal_resistivity_at_300_K_m_K_per_kW": 25, "conductivity_at_300_K_with_part_of_the_scattering_W_per_m_K": {"the change of the bonds alone, as if the guest had no mass": 61.5}, "other_conductivities_W_per_m_K": {"at 200 K": {"pure": 194, "with_defects": 41.0}, "at 400 K": {"pure": 95.0, "with_defects": 25.2}, "at 600 K": {"pure": 61.1, "with_defects": 19.8}, "with boundaries that limit free paths to 20 nm, at 300 K": {"pure": 10.5, "with_defects": 6.81}, "with boundaries that limit free paths to 100 nm, at 300 K": {"pure": 29.5, "with_defects": 12.0}, "with boundaries that limit free paths to 1000 nm, at 300 K": {"pure": 73.1, "with_defects": 17.0}}, "below_which_half_of_the_heat_is_carried_by_relaxation_times_at_300_K": {"frequency_THz": {"pure": 2.1}, "free_path_nm": {"pure": 780}}, "mean_scattering_rates_of_phonons_at_300_K_per_ns": {"0.5 THz": {"by_the_defects": 0.098, "by_their_bonds_alone": 0.0064, "in_the_pure_crystal": 0.74}, "1 THz": {"by_the_defects": 130, "by_their_bonds_alone": 0.11, "in_the_pure_crystal": 1.9}, "1.5 THz": {"by_the_defects": 56, "by_their_bonds_alone": 0.8, "in_the_pure_crystal": 2.6}, "2 THz": {"by_the_defects": 130, "by_their_bonds_alone": 11, "in_the_pure_crystal": 4.0}, "3 THz": {"by_the_defects": 87, "by_their_bonds_alone": 90, "in_the_pure_crystal": 22}, "4 THz": {"by_the_defects": 110, "by_their_bonds_alone": 110, "in_the_pure_crystal": 33}}}, "lowest_resonance": {"frequency_THz": 1.0}, "the_guest's_neighbours": [{"to": "3 Si", "distance_Å": 2.39, "stretching_constant_eV_per_Å2": 5.6}, {"to": "3 Ge", "distance_Å": 2.51, "stretching_constant_eV_per_Å2": 5.4}], "principal_stiffnesses_against_moving_that_atom_alone_eV_per_Å2": {"Pt": [1.7, 9.9, 9.9]}}, "HSE06": {"mean_conductivity_at_300_K_W_per_m_K": {"pure": 133, "1e17 per cm³": 131, "1e18 per cm³": 116, "1e19 per cm³": 77.8, "1e20 per cm³": 32.0, "1e21 per cm³": 11.7}, "defects_per_cm3_that_lower_it_by": {"a tenth": 7.1e+17, "half": 1.7e+19}, "with_1e20_defects_per_cm3": {"fall_at_300_K_percent": 76, "added_thermal_resistivity_at_300_K_m_K_per_kW": 24, "conductivity_at_300_K_with_part_of_the_scattering_W_per_m_K": {"the change of the bonds alone, as if the guest had no mass": 65.5}, "other_conductivities_W_per_m_K": {"at 200 K": {"pure": 203, "with_defects": 43.8}, "at 400 K": {"pure": 99.5, "with_defects": 26.7}, "at 600 K": {"pure": 64.4, "with_defects": 21.0}, "with boundaries that limit free paths to 20 nm, at 300 K": {"pure": 10.7, "with_defects": 6.97}, "with boundaries that limit free paths to 100 nm, at 300 K": {"pure": 30.5, "with_defects": 12.3}, "with boundaries that limit free paths to 1000 nm, at 300 K": {"pure": 75.5, "with_defects": 17.5}}, "below_which_half_of_the_heat_is_carried_by_relaxation_times_at_300_K": {"frequency_THz": {"pure": 2.2}, "free_path_nm": {"pure": 810}}, "mean_scattering_rates_of_phonons_at_300_K_per_ns": {"0.5 THz": {"by_the_defects": 0.096, "by_their_bonds_alone": 0.0061, "in_the_pure_crystal": 0.68}, "1 THz": {"by_the_defects": 150, "by_their_bonds_alone": 0.11, "in_the_pure_crystal": 1.9}, "1.5 THz": {"by_the_defects": 41, "by_their_bonds_alone": 0.76, "in_the_pure_crystal": 2.6}, "2 THz": {"by_the_defects": 170, "by_their_bonds_alone": 8.7, "in_the_pure_crystal": 3.8}, "3 THz": {"by_the_defects": 85, "by_their_bonds_alone": 85, "in_the_pure_crystal": 22}, "4 THz": {"by_the_defects": 110, "by_their_bonds_alone": 100, "in_the_pure_crystal": 30}}}, "lowest_resonance": {"frequency_THz": 1.0}, "the_guest's_neighbours": [{"to": "3 Si", "distance_Å": 2.39, "stretching_constant_eV_per_Å2": 5.6}, {"to": "3 Ge", "distance_Å": 2.51, "stretching_constant_eV_per_Å2": 5.5}], "principal_stiffnesses_against_moving_that_atom_alone_eV_per_Å2": {"Pt": [1.8, 9.9, 9.9]}}, "PBEsol": {"mean_conductivity_at_300_K_W_per_m_K": {"pure": 107, "1e17 per cm³": 105, "1e18 per cm³": 94.3, "1e19 per cm³": 64.2, "1e20 per cm³": 27.5, "1e21 per cm³": 10.2}, "defects_per_cm3_that_lower_it_by": {"a tenth": 7.6e+17, "half": 1.8e+19}, "with_1e20_defects_per_cm3": {"fall_at_300_K_percent": 74, "added_thermal_resistivity_at_300_K_m_K_per_kW": 27, "conductivity_at_300_K_with_part_of_the_scattering_W_per_m_K": {"the change of the bonds alone, as if the guest had no mass": 53.4}, "other_conductivities_W_per_m_K": {"at 200 K": {"pure": 168, "with_defects": 37.5}, "at 400 K": {"pure": 77.5, "with_defects": 22.7}, "at 600 K": {"pure": 48.1, "with_defects": 17.5}, "with boundaries that limit free paths to 20 nm, at 300 K": {"pure": 9.7, "with_defects": 6.17}, "with boundaries that limit free paths to 100 nm, at 300 K": {"pure": 26.1, "with_defects": 10.5}, "with boundaries that limit free paths to 1000 nm, at 300 K": {"pure": 61.0, "with_defects": 15.1}}, "below_which_half_of_the_heat_is_carried_by_relaxation_times_at_300_K": {"frequency_THz": {"pure": 1.9}, "free_path_nm": {"pure": 840}}, "mean_scattering_rates_of_phonons_at_300_K_per_ns": {"0.5 THz": {"by_the_defects": 0.14, "by_their_bonds_alone": 0.0087, "in_the_pure_crystal": 0.9}, "1 THz": {"by_the_defects": 5.1, "by_their_bonds_alone": 0.16, "in_the_pure_crystal": 2.1}, "1.5 THz": {"by_the_defects": 77, "by_their_bonds_alone": 1.4, "in_the_pure_crystal": 2.7}, "2 THz": {"by_the_defects": 140, "by_their_bonds_alone": 55, "in_the_pure_crystal": 7.5}, "3 THz": {"by_the_defects": 99, "by_their_bonds_alone": 89, "in_the_pure_crystal": 34}, "4 THz": {"by_the_defects": 110, "by_their_bonds_alone": 100, "in_the_pure_crystal": 35}}}, "lowest_resonance": {"frequency_THz": 0.85}, "the_guest's_neighbours": [{"to": "3 Si", "distance_Å": 2.39, "stretching_constant_eV_per_Å2": 5.7}, {"to": "3 Ge", "distance_Å": 2.53, "stretching_constant_eV_per_Å2": 5.2}], "principal_stiffnesses_against_moving_that_atom_alone_eV_per_Å2": {"Pt": [1.7, 10.2, 10.2]}}}, "agreement": "At 300 K, 1e20 of these defects per cm³ lower the mean conductivity by 76% in r²SCAN, 76% in HSE06 and 74% in PBEsol. So the methods agree closely on the added resistivity, whose largest value is 1.14 times the smallest. The lowest resonance is at 1.0 THz in r²SCAN, 1.0 THz in HSE06 and 0.85 THz in PBEsol.", "structure": {"host": {"cell_in_Å": {"r²SCAN": {"a": 5.553}, "HSE06": {"a": 5.546}, "PBEsol": {"a": 5.56}}, "sites_in_r²SCAN": [["Ge", "4a", 0.0, 0.0, 0.0], ["Si", "4c", 0.25, 0.25, 0.25]], "starting_structure": "a calculated one from the Materials Project"}, "the_guest's_place_in_r²SCAN_as_fractions_of_the_cell": [0.606, 0.894, 0.894], "nearby_atoms_in_r²SCAN_in_Å_from_the_guest_with_x_along_a_and_y_in_the_plane_of_a_and_b": [["Pt", 0.0, 0.0, 0.0], ["Si", 0.83, -0.83, 2.08], ["Si", -2.08, -0.83, -0.83], ["Si", 0.83, 2.08, -0.83], ["Ge", -0.63, -2.35, 0.63], ["Ge", 2.35, 0.63, 0.63], ["Ge", -0.63, 0.63, -2.35], ["Si", -1.95, 1.95, 1.95], ["Ge", -3.41, 0.58, 0.58], ["Ge", -0.58, 0.58, 3.41], ["Ge", -0.58, 3.41, 0.58], ["Ge", 2.16, -2.16, -2.16], ["Si", 0.8, -3.62, -0.8], ["Si", 3.62, -0.8, -0.8], ["Si", 0.8, -0.8, -3.62]]}, "notes": {"on all the methods": ["These values are for this defect alone, spread at random, with no clusters or precipitates. The higher concentrations may be far more than the crystal can dissolve.", "Spin–orbit coupling is left out.", "In r²SCAN, the added resistivity at 1e20 per cm³ changes by 2% without the finest mesh of wavevectors, by relaxation times, and by under 0.1% if the second neighbours' own force constants come from the strain alone.", "In the small supercell, one k-point leaves a force of up to 0.13 eV/Å in r²SCAN on the structure that was relaxed with several. So the defect feels its periodic images strongly there, and the other methods' differences from r²SCAN are less sure.", "The real material's atoms are disordered, which scatters phonons strongly. This ordered model conducts much better, so a defect lowers its conductivity by a larger share.", "The pure crystal's own force constants and scattering rates were calculated once beforehand, in 105 core-hours, which the runs below leave out."], "on r²SCAN": ["The guest is held so loosely that it would move by 0.17 Å (root mean square) along its softest direction at 300 K, against 0.08 Å in the pure crystal. Harmonic force constants describe that poorly, so these values are rough.", "Left free, it lost some of the symmetry of r²SCAN's structure in the small supercell, but gained only 1 meV by that. The single k-point lacks that symmetry too and is the likely cause, so it was relaxed again with the symmetry held, and that is the structure used."], "on HSE06": ["The guest is held so loosely that it would move by 0.18 Å (root mean square) along its softest direction at 300 K, against 0.08 Å in the pure crystal. Harmonic force constants describe that poorly, so these values are rough."], "on PBEsol": ["The guest is held so loosely that it would move by 0.21 Å (root mean square) along its softest direction at 300 K, against 0.08 Å in the pure crystal. Harmonic force constants describe that poorly, so these values are rough."]}, "run_times": ["r²SCAN relaxation in VASP, 3 runs (65 to 217 atoms): 513 to 1,047 s each on 32 vCPUs (AMD EPYC, Intel Xeon).", "r²SCAN relaxation in VASP (65 atoms): 63 s on 16 vCPUs (AMD EPYC).", "r²SCAN force constants in VASP (65 atoms): 1,006 s on 16 vCPUs (AMD EPYC).", "the change in the force constants, and the supercell's stability, 4 runs: 2 s each on 4 vCPUs (AMD EPYC, Intel Xeon).", "r²SCAN force constants in VASP, 3 runs (217 atoms): 1,016 to 1,361 s each on 32 vCPUs (AMD EPYC, Intel Xeon).", "the T-matrix, and the Boltzmann equation in phono3py, 3 runs: 274 to 297 s each on 16 vCPUs (AMD EPYC, Intel Xeon).", "the scattering's phase shifts, for any resonances, 3 runs: 70 to 72 s each on 16 vCPUs (AMD EPYC, Intel Xeon).", "HSE06 relaxation in VASP, 3 runs (65 atoms): 410 to 1,612 s each on 16 vCPUs (AMD EPYC).", "HSE06 force constants in VASP (65 atoms): 1,698 s on 16 vCPUs (Intel Xeon).", "PBEsol relaxation in VASP (65 atoms): 104 s on 16 vCPUs (AMD EPYC).", "PBEsol force constants in VASP (65 atoms): 205 s on 16 vCPUs (AMD EPYC)."]}